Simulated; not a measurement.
{"formula": "BaBiO3", "space_group": "C2/m", "property": "surface energy and band edges", "of": {"face": "(0 0 1)", "termination": "half a plane of Bi, with 2 O at 1.01 Å beneath it as cut"}, "method": {"name": "r²SCAN on a slab, with HSE06 for the band edges that are marked so", "program": "dft", "known_error": "In our tests on ten faces, ionisation energies were on average 0.4 eV off in HSE06 and 0.8 in r²SCAN, and up to 1.1 and 1.7 too low (MgO), and seven faces' affinities 0.3 and 0.4 eV off on average, and up to 0.9 and 1.2; the surface energy is untested."}, "notes": ["The cut leaves half of one plane on each side, and a face that ends in a whole plane can have very different values.", "The cut breaks 12.2 Ba–O (2.81 Å) and 9.2 Bi–O (2.13 Å) bonds per nm², for the two new faces together.", "The slab is bare and stoichiometric. A learned potential (PET-OMat) chose its cut and starting positions, from which r²SCAN relaxed it, with its middle held. A reconstruction may have been missed.", "The values leave out spin–orbit coupling."], "caution": "Some of these results are doubtful; see the notes after them.", "values": {"surface_energy_J_per_m2": 0.7, "ionisation_energy_eV": 3.53, "electron_affinity_eV": 3.24, "ionisation_energy_hse06_eV": 3.8, "electron_affinity_hse06_eV": 3.12, "gap_at_face_eV": 0.29, "tensile_surface_stress_averaged_over_directions_N_per_m": 0.6, "outer_atoms_move_out_from_slab_middle_A": {"Bi": -0.14}}, "structure": {"cell": {"a": 10.641, "b": 6.15, "c": 6.207, "beta": 125.33}, "sites": [["Ba", "4i", 0.2489, 0, 0.7425], ["Bi", "2a", 0, 0, 0], ["Bi", "2d", 0, 0.5, 0.5], ["O", "4i", 0.2606, 0, 0.1886], ["O", "8j", 0.0396, 0.2577, 0.3011]], "relaxed_in": "r²SCAN", "starting_structure": "a measured one from the Crystallography Open Database", "slab": {"atoms": 80, "thickness_A": 20.3, "surface_cell": {"a": 6.15, "b": 10.65, "gamma": 90.1}}}, "ground_state": {"method": "r²SCAN", "program": "dft", "energy_above_hull_meV_per_atom": 0, "magnetic_order": "none"}, "notes_on_the_results": {"notes": ["The surface stress isn't converged with thickness: a thinner slab gives 0.9 N/m.", "Another cut of this face, which the learned potential puts about as low or lower, wasn't calculated to the end or failed a check.", "The remaining notes are on the crystal's structure and ground state.", "In r²SCAN, a gap as narrow as this crystal's is often half the real one, or less."]}, "run_times": {"this_property": ["The learned potential PET-OMat, first guess at the structure, which DFT may not use (10 atoms): 10 s on 4 vCPUs (AMD EPYC).", "The learned potential PET-OMat, screening and relaxations of candidate slabs, 3 runs (at most 128 atoms): from 87 s (1 face) to 4.3 min (12 faces) on 16 vCPUs, summing to 7.8 min.", "r²SCAN relaxation in a fixed cell, 11 runs (cell with vacuum): from 4.3 min (40 atoms, 12 k-points, 9 steps) to 53 min (80 atoms, 12 k-points, 24 steps) on 16 vCPUs, summing to 2.7 h.", "r²SCAN single point, 18 runs: from 7 s (20 atoms, 105 k-points) to 5.9 min (80 atoms, 15 k-points, cell with vacuum) on 16 vCPUs, summing to 26 min.", "r²SCAN single point (10 atoms, 220 k-points): 50 s on 4 vCPUs (Intel Xeon).", "r²SCAN single point with band energies, 4 runs (cell with vacuum): from 4.0 min (60 atoms, 20 k-points, bands at 20 k-points) to 6.5 min (80 atoms, 15 k-points, bands at 17 k-points) on 16 vCPUs, summing to 21 min.", "r²SCAN single point with band energies, 2 runs (10 atoms, bands at 1 k-point): 21 s (105 k-points) and 23 s (5×5×5 k-mesh) on 4 vCPUs (Intel Xeon).", "HSE06 single point with band energies (10 atoms, 105 k-points, bands at 7 k-points): 2.0 min on 16 vCPUs (Intel Xeon).", "HSE06 single point, 3 runs (6 k-points, cell with vacuum): from 9.0 min (40 atoms) to 2.8 h (60 atoms) on 16 vCPUs, summing to 5.4 h.", "HSE06 single point, unfinished (60 atoms, 8 k-points, cell with vacuum): 5.0 h on 16 vCPUs (Intel Xeon).", "Together these used 225 vCPU-hours.", "These runs were for 5 cuts of its faces together."]}}